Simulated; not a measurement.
{"formula": "CaMnCl4", "space_group": "P2/m", "property": "relaxed structure and formation energy", "method": {"name": "r²SCAN+U+rVV10 (U = 1.7 eV on Mn)", "program": "dft", "known_error": "On oxides and halides with a U in our tests, it missed measured formation enthalpies by 0.03 eV per atom and volumes by 2% on average. Its competing phases and elements may have used any of our builds. Put on one zero, their energies agreed within 0.13 meV per atom in nine of ten, but about one magnetic run in fifty ended in another state."}, "notes": ["A learned potential took the relaxation's first steps, and DFT finished it. No distortion of lower symmetry was looked for, except any that an order of spins or orbitals brings, so the crystal may be unstable against one.", "The hull is built from a list of measured and predicted phases of these elements, in the same method. Most of those were relaxed by a learned potential and then loosely by DFT, which in a few left the potential's cell as it was.", "The energies of the metals with a U, and of O₂, F₂ and Cl₂, each have a shift that is fitted to measured formation enthalpies.", "A label such as Cl1 counts that element's sites, in the structure's order.", "The formation energy is relative to fcc Ca, Mn's fitted energy and Cl₂'s fitted energy.", "Our list of phases has no other structure of this formula, so none was compared.", "Its gap is called direct or indirect in the zone of the magnetic cell, which is twice as large as the crystal's primitive cell and folds its bands.", "In our tests on five chlorides and bromides, the gap in r²SCAN with a U was up to 1.5 eV too narrow.", "r²SCAN+U+rVV10 can choose the wrong magnetic order, or give one to a crystal that really has none."], "caution": "Some of these results are doubtful; see the notes after them.", "structure": {"cell": {"a": 5.808, "b": 3.864, "c": 6.716, "beta": 90.28}, "sites": [["Ca", "1a", 0, 0, 0], ["Mn", "1f", 0, 0.5, 0.5], ["Cl", "2m", 0.2374, 0, 0.3507], ["Cl", "2n", 0.2468, 0.5, 0.8156]], "relaxed_in": "r²SCAN+U+rVV10 (U = 1.7 eV on Mn)", "before_relaxation": {"source": "a calculated one from the Alexandria database", "space_group": "P2/m", "cell": {"a": 6.564, "b": 3.908, "c": 6.774, "beta": 93.19}, "sites": [["Ca", "1a", 0, 0, 0], ["Mn", "1f", 0, 0.5, 0.5], ["Cl", "2m", 0.2106, 0, 0.3631], ["Cl", "2n", 0.2174, 0.5, 0.824]]}}, "values": {"formation_energy_eV_per_atom": -2.151, "energy_above_hull_meV_per_atom": 33, "band_gap_eV": 4.34, "gap_is_direct": true, "least_direct_gap_eV": 4.34, "density_g_per_cm3": 2.61, "volume_Å3_per_atom": 25.12, "magnetic_order": "antiferromagnetic", "kind_of_order_is_decided_in_this_method": false, "net_moment_μB_per_formula_unit": 0.0, "dimensions_of_bonding": 2, "is_polar": false, "nearest_neighbours_Å": {"Mn–Cl": 2.55, "Ca–Cl": 2.71}, "neighbours": {"Ca": "6 Cl (4 at 2.71 and 2 at 2.72 Å) [CaCl₆ octahedron, angles 83 to 97°]", "Mn": "6 Cl (2 at 2.55 and 4 at 2.58 Å) [MnCl₆ octahedron, angles 83 to 97°]", "Cl1": "2 Mn at 2.58 Å and 1 Ca at 2.72 Å", "Cl2": "1 Mn at 2.55 Å and 2 Ca at 2.71 Å"}, "shortest_distances_of_other_pairs_Å": {"Ca–Ca": 3.86, "Mn–Mn": 3.86, "Ca–Mn": 3.87}, "lowest_mixture_of_other_formulas": [{"formula": "MnCl2", "space_group": "R-3m", "share_of_atoms": 0.5, "formation_energy_eV_per_atom": -1.635, "structure_is_from": "the Materials Project"}, {"formula": "CaCl2", "space_group": "Pbca", "share_of_atoms": 0.5, "formation_energy_eV_per_atom": -2.734, "structure_is_by_analogy": true}], "energy_above_that_mixture_meV_per_atom": 33}, "notes_on_the_results": {"notes": ["Through its 6 Cl, Ca shares edges with 2 Ca and 4 Mn. Through its 6 Cl, Mn shares edges with 4 Ca and 2 Mn.", "The strongest bonds, judged by their lengths, form layers, and the shortest contact between those is Cl–Cl at 3.64 Å.", "The CaCl₂ in the mixture lies 10 meV per atom below a measured form, which is in space group Pnnm (COD 1011280).", "The magnetic order is undecided, since the lowest states are too close to rank with confidence.", "The gap depends on the order: in r²SCAN+U+rVV10 and on the same k-points, another state, with a net moment of 5.0 μB per formula unit, has a gap that is 0.11 eV narrower.", "Occupations of the d shells' natural orbitals, out of 1 for each spin, with U = 1.7 eV on Mn: Mn, majority 1.00 × 5 and minority 0.09 × 2, 0.02 × 3."]}, "run_times": {"relaxation_and_ground_state": ["The learned potential PET-OMat, first guess at the structure, which DFT may not use (6 atoms): 14 s on 4 vCPUs (AMD EPYC).", "r²SCAN+U+rVV10 single point, 15 runs (spin-polarised): from 7 s to 17 s (both of those: 6 atoms, 48 k-points, light settings) on 4 vCPUs (Intel Xeon), summing to 2.7 min.", "r²SCAN+U+rVV10 single point, 4 runs (spin-polarised, light settings): from 7 s (12 atoms, 60 k-points) to 27 s (24 atoms, 12 k-points) on 16 vCPUs (Intel Xeon), summing to 67 s.", "r²SCAN+U+rVV10 relaxation, 5 runs (spin-polarised): from 10 s (6 atoms, 240 k-points, 2 steps) to 18 s (12 atoms, 150 k-points, 2 steps) on 16 vCPUs, summing to 66 s.", "r²SCAN+U+rVV10 single point with band energies, 2 runs (12 atoms, 150 k-points, spin-polarised): 11 s (bands at 39 k-points) and 26 s (bands at 92 k-points) on 16 vCPUs.", "Together these used 57 vCPU-minutes."]}}